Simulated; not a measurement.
{"formula": "ScMoSi", "space_group": "Pnma", "property": "relaxed structure and formation energy", "method": {"name": "r²SCAN", "program": "dft", "known_error": "On alloys and other crystals with few anions or none in our tests, it missed measured formation enthalpies by 0.05 eV per atom and volumes by 1.5% on average. Its competing phases and elements may have used one too. Put on one zero, their energies agreed within 0.13 meV per atom in nine of ten, but about one magnetic run in fifty ended in another state."}, "notes": ["A learned potential took the relaxation's first steps, and DFT finished it. No distortion of lower symmetry was looked for, except any that an order of spins or orbitals brings, so the crystal may be unstable against one.", "The hull is built from a list of measured and predicted phases of these elements, in the same method. Most of those were relaxed by a learned potential and then loosely by DFT, which in a few left the potential's cell as it was.", "In our tests the cohesive energies of 22 transition metals missed by 0.4 eV per atom on average, and a compound carries its elements' errors in proportion.", "The states at the Fermi level are averaged over about 0.1 eV.", "Our list of phases has no other structure of this formula, so none was compared."], "structure": {"cell": {"a": 7.044, "b": 3.514, "c": 8.182}, "sites": [["Sc", "4c", 0.0442, 0.25, 0.1656], ["Mo", "4c", 0.1253, 0.25, 0.5588], ["Si", "4c", 0.2571, 0.25, 0.8627]], "relaxed_in": "r²SCAN", "before_relaxation": {"source": "a calculated one from the Open Quantum Materials Database", "space_group": "Pnma", "cell": {"a": 7.053, "b": 3.519, "c": 8.205}, "sites": [["Sc", "4c", 0.0442, 0.25, 0.1656], ["Mo", "4c", 0.1259, 0.25, 0.5596], ["Si", "4c", 0.2566, 0.25, 0.8628]]}}, "values": {"formation_energy_eV_per_atom": -0.662, "energy_above_hull_meV_per_atom": 0, "cohesive_energy_eV_per_atom": 5.44, "band_gap_eV": 0.0, "states_at_fermi_level_per_eV_per_atom": 0.5, "unenhanced_sommerfeld_coefficient_mJ_per_K2_per_mol_of_atoms": 1.17, "density_g_per_cm3": 5.54, "volume_Å3_per_atom": 16.87, "magnetic_order": "none", "dimensions_of_bonding": 3, "is_polar": false, "nearest_neighbours_Å": {"Mo–Si": 2.52, "Sc–Si": 2.76}, "neighbours": {"Sc": "5 Si (2 at 2.76, 2 at 2.77 and 1 at 2.90 Å), 6 Mo at 3.04 to 3.47 Å and 4 Sc (2 at 3.29 and 2 at 3.51 Å)", "Mo": "4 Si (2 at 2.52, 1 at 2.65 and 1 at 2.67 Å), 2 Mo at 2.67 Å and 6 Sc at 3.04 to 3.47 Å", "Si": "4 Mo (2 at 2.52, 1 at 2.65 and 1 at 2.67 Å) and 5 Sc (2 at 2.76, 2 at 2.77 and 1 at 2.90 Å)"}, "shortest_distances_of_other_pairs_Å": {"Si–Si": 3.51}, "lowest_mixture_of_other_formulas": [{"formula": "Sc2Mo3Si4", "space_group": "Pnma", "share_of_atoms": 0.429, "formation_energy_eV_per_atom": -0.745, "structure_is_from": "the Materials Project"}, {"formula": "Sc5Si3", "space_group": "P6_3/mcm", "share_of_atoms": 0.381, "formation_energy_eV_per_atom": -0.81, "structure_is_from": "the Materials Project"}, {"formula": "Mo", "share_of_atoms": 0.191}], "energy_above_that_mixture_meV_per_atom": -34}, "notes_on_the_results": {"notes": ["The formation energy is relative to hcp Sc (ferromagnetic in r²SCAN, unlike the real metal; the moments lower it by about 40 meV per atom), bcc Mo and diamond Si.", "The relaxed crystal is itself among the listed phases, one from OQMD.", "No lower state came from starting with parallel or opposed spins."]}, "run_times": {"relaxation_and_ground_state": ["The learned potential PET-MAD, first guess at the structure, which DFT may not use (12 atoms): 18 s on 4 vCPUs (AMD EPYC).", "r²SCAN single point, 10 runs (12 atoms): from 13 s (168 k-points, light settings) to 32 s (168 k-points, spin-polarised, light settings) on 4 vCPUs (AMD EPYC), summing to 3.5 min.", "r²SCAN single point, 3 runs (spin-polarised, light settings): from 11 s (12 atoms, 168 k-points) to 28 s (24 atoms, 96 k-points) on 16 vCPUs (AMD EPYC), summing to 61 s.", "r²SCAN relaxation (12 atoms, 192 k-points, 7 steps): 19 s on 16 vCPUs (AMD EPYC).", "r²SCAN single point with band energies (12 atoms, 216 k-points, bands at 204 k-points): 10 s on 16 vCPUs (AMD EPYC).", "Together these used 39 vCPU-minutes."]}}